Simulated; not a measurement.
{"formula": "CsNa(BH4)2", "space_group": "R-3m", "property": "spin–orbit splittings at the band edges", "method": {"name": "r²SCAN with spin–orbit coupling", "program": "dft", "known_error": "In our tests on 11 semiconductors with no atom heavier than tellurium, r²SCAN's split-off energies were typically 5% under the measured ones (in Carrier and Wei, arXiv:cond-mat/0403409), while its gaps are usually too narrow, and its spin splittings have had only one test against measurement (Sakano et al., arXiv:1205.3005)."}, "notes": ["The bands, and so the gap, were made self-consistent with spin–orbit coupling, with no atom moved.", "The crystal has an inversion, which with time reversal keeps every level twofold, so no band's spins are split.", "Coordinates of k are in the reciprocal axes of the conventional cell.", "The remaining notes are on the crystal's structure and ground state.", "The gap in r²SCAN is typically 20 to 30% too narrow, by our tests."], "structure": {"cell": {"a": 4.788, "c": 21.911}, "sites": [["Cs", "3a", 0, 0, 0], ["Na", "3b", 0, 0, 0.5], ["B", "6c", 0, 0, 0.2283], ["H", "6c", 0, 0, 0.1728], ["H", "18h", 0.1388, 0.8612, 0.2478]], "relaxed_in": "r²SCAN", "starting_structure": "a calculated one, made by putting other elements into a structure from the Materials Project or the Crystallography Open Database and relaxing it with the learned potential PET-OMat"}, "values": {"r²SCAN_gap_without_the_coupling_eV": 5.97, "r²SCAN_gap_with_the_coupling_eV": 5.97, "valence_top_at": "near k = (0.22, 0, 0.89)", "conduction_bottom_at": "zone-boundary point k = (0, 0, 1.5)", "valence_spin_splitting_meV": 0, "valence_spin_splitting_coefficient_α_eV_Å": 0, "conduction_spin_splitting_meV": 0, "conduction_spin_splitting_coefficient_α_eV_Å": 0}, "ground_state": {"method": "r²SCAN", "program": "dft", "energy_above_hull_meV_per_atom": 8, "magnetic_order": "none"}, "notes_on_the_results": {"notes": ["Without the coupling, neither edge is a threefold level that lies clear of the other bands, so no split-off energy is given."]}, "run_times": {"this_property": ["r²SCAN+SOC single point with band energies (12 atoms, 108 k-points, with a search for the band edges over many further k-points): 4 s on 16 vCPUs (AMD EPYC)."]}}